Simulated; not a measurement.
{"series": "Responses to fields and strains: AlN with 8 X on cation sites and 8 Zr on cation sites, in a cell of 48 formula units, as a film at -3% strain", "what_changes": "the element X", "about": "These values are gathered from the members' own records, and the series may have further members that aren't given here. A pair of members is compared in the methods that have both. The methods disagree on it if two put it in opposite orders, each by more than any stated margin, and it's otherwise too close to tell if one is within that margin. Signs are counted likewise. A percentage is null where the mean size is within the margin. Agreement between methods doesn't show that they're right.", "quantities": [{"quantity": "the wurtzite phase's static permittivity along c", "methods_and_checks": ["DFT, for one domain at 0 K, from structures that the learned potential PET-MAD proposed. Each functional has its own relaxations. Against measurements, the static permittivity of stress-free cells in r²SCAN+rVV10 had errors of −35 to +15% (9 values) in AlN and its alloys."], "members": [{"member": "Mg", "r²SCAN+rVV10": 11.61, "r²SCAN": 11.59, "PBEsol": 12.39, "LDA": 12.26}, {"member": "Ca", "r²SCAN+rVV10": 11.97, "r²SCAN": 12.05, "PBEsol": 12.69, "LDA": 12.42}, {"member": "Zn", "r²SCAN+rVV10": 12.62, "r²SCAN": 12.68, "PBEsol": 13.56, "LDA": 13.28}], "agreement": {"margin": 0.05, "all methods": {"on_each_member's_sign": {"agree": 3, "disagree": 0}, "on_each_pair's_order": {"agree": 3, "disagree": 0}}, "r²SCAN against r²SCAN+rVV10": {"on_each_member's_sign": {"agree": 3, "disagree": 0}, "on_each_pair's_order": {"agree": 3, "disagree": 0}, "mean_difference": 0.04, "mean_absolute_difference_as_percent_of_the_mean_size": 0.4, "mean_absolute_difference_in_changes_between_members_as_percent_of_their_mean_size": 9.9}, "PBEsol against r²SCAN+rVV10": {"on_each_member's_sign": {"agree": 3, "disagree": 0}, "on_each_pair's_order": {"agree": 3, "disagree": 0}, "mean_difference": 0.813, "mean_absolute_difference_as_percent_of_the_mean_size": 6.7, "mean_absolute_difference_in_changes_between_members_as_percent_of_their_mean_size": 21.8}, "LDA against r²SCAN+rVV10": {"on_each_member's_sign": {"agree": 3, "disagree": 0}, "on_each_pair's_order": {"agree": 3, "disagree": 0}, "mean_difference": 0.587, "mean_absolute_difference_as_percent_of_the_mean_size": 4.9, "mean_absolute_difference_in_changes_between_members_as_percent_of_their_mean_size": 20.8}}}, {"quantity": "the wurtzite phase's e33, in C/m²", "methods_and_checks": ["DFT, for one domain at 0 K, from structures that the learned potential PET-MAD proposed. Each functional has its own relaxations. Against measurements, the constants e of stress-free cells in r²SCAN+rVV10 had errors of −13 to +24% (14 values) in AlN and its alloys."], "members": [{"member": "Mg", "r²SCAN+rVV10": 1.58, "r²SCAN": 1.51, "PBEsol": 1.65, "LDA": 1.75}, {"member": "Ca", "r²SCAN+rVV10": 1.1, "r²SCAN": 1.01, "PBEsol": 1.15, "LDA": 1.26}, {"member": "Zn", "r²SCAN+rVV10": 1.4, "r²SCAN": 1.34, "PBEsol": 1.5, "LDA": 1.55}], "agreement": {"margin": 0.015, "all methods": {"on_each_member's_sign": {"agree": 3, "disagree": 0}, "on_each_pair's_order": {"agree": 3, "disagree": 0}}, "r²SCAN against r²SCAN+rVV10": {"on_each_member's_sign": {"agree": 3, "disagree": 0}, "on_each_pair's_order": {"agree": 3, "disagree": 0}, "mean_difference": -0.0733, "mean_absolute_difference_as_percent_of_the_mean_size": 5.4, "mean_absolute_difference_in_changes_between_members_as_percent_of_their_mean_size": 6.3}, "PBEsol against r²SCAN+rVV10": {"on_each_member's_sign": {"agree": 3, "disagree": 0}, "on_each_pair's_order": {"agree": 3, "disagree": 0}, "mean_difference": 0.0733, "mean_absolute_difference_as_percent_of_the_mean_size": 5.4, "mean_absolute_difference_in_changes_between_members_as_percent_of_their_mean_size": 10.4}, "LDA against r²SCAN+rVV10": {"on_each_member's_sign": {"agree": 3, "disagree": 0}, "on_each_pair's_order": {"agree": 3, "disagree": 0}, "mean_difference": 0.16, "mean_absolute_difference_as_percent_of_the_mean_size": 11.8, "mean_absolute_difference_in_changes_between_members_as_percent_of_their_mean_size": 4.2}}}, {"quantity": "the wurtzite phase's d33 with its plane clamped, in pm/V", "methods_and_checks": ["DFT, for one domain at 0 K, from structures that the learned potential PET-MAD proposed. Each functional has its own relaxations. Against measurements, the constants d of stress-free cells in r²SCAN+rVV10 had errors of −22 to +28% (9 values) in AlN and its alloys."], "members": [{"member": "Mg", "r²SCAN+rVV10": 5.09, "r²SCAN": 4.9, "PBEsol": 5.81, "LDA": 5.87}, {"member": "Ca", "r²SCAN+rVV10": 3.86, "r²SCAN": 3.58, "PBEsol": 4.32, "LDA": 4.54}, {"member": "Zn", "r²SCAN+rVV10": 4.11, "r²SCAN": 4.0, "PBEsol": 4.76, "LDA": 4.65}], "agreement": {"margin": 0.05, "all methods": {"on_each_member's_sign": {"agree": 3, "disagree": 0}, "on_each_pair's_order": {"agree": 3, "disagree": 0}}, "r²SCAN against r²SCAN+rVV10": {"on_each_member's_sign": {"agree": 3, "disagree": 0}, "on_each_pair's_order": {"agree": 3, "disagree": 0}, "mean_difference": -0.193, "mean_absolute_difference_as_percent_of_the_mean_size": 4.4, "mean_absolute_difference_in_changes_between_members_as_percent_of_their_mean_size": 13.8}, "PBEsol against r²SCAN+rVV10": {"on_each_member's_sign": {"agree": 3, "disagree": 0}, "on_each_pair's_order": {"agree": 3, "disagree": 0}, "mean_difference": 0.61, "mean_absolute_difference_as_percent_of_the_mean_size": 14.0, "mean_absolute_difference_in_changes_between_members_as_percent_of_their_mean_size": 21.1}, "LDA against r²SCAN+rVV10": {"on_each_member's_sign": {"agree": 3, "disagree": 0}, "on_each_pair's_order": {"agree": 3, "disagree": 0}, "mean_difference": 0.667, "mean_absolute_difference_as_percent_of_the_mean_size": 15.3, "mean_absolute_difference_in_changes_between_members_as_percent_of_their_mean_size": 19.5}}}, {"quantity": "the wurtzite phase's thickness coupling kt², in %", "methods_and_checks": ["DFT, for one domain at 0 K, from structures that the learned potential PET-MAD proposed. Each functional has its own relaxations. Against measurements, the coupling of stress-free cells in r²SCAN+rVV10 had errors of −4 to +94% (7 values) in AlN and its alloys."], "members": [{"member": "Mg", "r²SCAN+rVV10": 7.2, "r²SCAN": 6.7, "PBEsol": 8.0, "LDA": 8.6}, {"member": "Ca", "r²SCAN+rVV10": 3.8, "r²SCAN": 3.3, "PBEsol": 4.2, "LDA": 4.9}, {"member": "Zn", "r²SCAN+rVV10": 4.9, "r²SCAN": 4.6, "PBEsol": 5.6, "LDA": 5.8}], "agreement": {"margin": 0.15, "all methods": {"on_each_member's_sign": {"agree": 3, "disagree": 0}, "on_each_pair's_order": {"agree": 3, "disagree": 0}}, "r²SCAN against r²SCAN+rVV10": {"on_each_member's_sign": {"agree": 3, "disagree": 0}, "on_each_pair's_order": {"agree": 3, "disagree": 0}, "mean_difference": -0.433, "mean_absolute_difference_as_percent_of_the_mean_size": 8.2, "mean_absolute_difference_in_changes_between_members_as_percent_of_their_mean_size": 5.9}, "PBEsol against r²SCAN+rVV10": {"on_each_member's_sign": {"agree": 3, "disagree": 0}, "on_each_pair's_order": {"agree": 3, "disagree": 0}, "mean_difference": 0.633, "mean_absolute_difference_as_percent_of_the_mean_size": 11.9, "mean_absolute_difference_in_changes_between_members_as_percent_of_their_mean_size": 11.8}, "LDA against r²SCAN+rVV10": {"on_each_member's_sign": {"agree": 3, "disagree": 0}, "on_each_pair's_order": {"agree": 3, "disagree": 0}, "mean_difference": 1.13, "mean_absolute_difference_as_percent_of_the_mean_size": 21.4, "mean_absolute_difference_in_changes_between_members_as_percent_of_their_mean_size": 14.7}}}, {"quantity": "the wurtzite phase's C33, in GPa", "methods_and_checks": ["DFT, for one domain at 0 K, from structures that the learned potential PET-MAD proposed. Each functional has its own relaxations. Against measurements, the stiffness of stress-free cells in r²SCAN+rVV10 had errors of −16 to +14% (19 values) in AlN and its alloys."], "members": [{"member": "Mg", "r²SCAN+rVV10": 310.0, "r²SCAN": 309.0, "PBEsol": 284.0, "LDA": 298.0}, {"member": "Ca", "r²SCAN+rVV10": 284.0, "r²SCAN": 283.0, "PBEsol": 266.0, "LDA": 277.0}, {"member": "Zn", "r²SCAN+rVV10": 340.0, "r²SCAN": 336.0, "PBEsol": 315.0, "LDA": 334.0}], "agreement": {"margin": 1.5, "all methods": {"on_each_member's_sign": {"agree": 3, "disagree": 0}, "on_each_pair's_order": {"agree": 3, "disagree": 0}}, "r²SCAN against r²SCAN+rVV10": {"on_each_member's_sign": {"agree": 3, "disagree": 0}, "on_each_pair's_order": {"agree": 3, "disagree": 0}, "mean_difference": -2.0, "mean_absolute_difference_as_percent_of_the_mean_size": 0.6, "mean_absolute_difference_in_changes_between_members_as_percent_of_their_mean_size": 5.4}, "PBEsol against r²SCAN+rVV10": {"on_each_member's_sign": {"agree": 3, "disagree": 0}, "on_each_pair's_order": {"agree": 3, "disagree": 0}, "mean_difference": -23.0, "mean_absolute_difference_as_percent_of_the_mean_size": 7.4, "mean_absolute_difference_in_changes_between_members_as_percent_of_their_mean_size": 14.3}, "LDA against r²SCAN+rVV10": {"on_each_member's_sign": {"agree": 3, "disagree": 0}, "on_each_pair's_order": {"agree": 3, "disagree": 0}, "mean_difference": -8.33, "mean_absolute_difference_as_percent_of_the_mean_size": 2.7, "mean_absolute_difference_in_changes_between_members_as_percent_of_their_mean_size": 10.7}}}]}